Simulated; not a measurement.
{"formula": "BaFe2S4", "space_group": "I4/m", "property": "surface energy and band edges", "of": {"face": "(1 3 0)", "terminations": ["S, with Ba at 0.50 Å and S at 1.32 Å beneath it as cut", "S, with S at 1.32 Å beneath it as cut"]}, "method": {"name": "r²SCAN on a slab", "program": "dft"}, "notes": ["The cut isn't flat, but goes round some atoms.", "The cut breaks 18.3 Ba–S (3.31 to 3.69 Å) bonds per nm², for the two new faces together.", "The slab's two sides differ, so its energy and stress are their means, and any pair of numbers is in the order of the terminations.", "The slab is bare and stoichiometric. A learned potential (PET-OMat) chose its cut.", "The remaining notes are on the crystal's structure and ground state.", "A real form can lie above another if it is made at high pressure or temperature. DFT can also misrank two forms, as r²SCAN puts rutile above anatase, and hcp Co above bcc.", "r²SCAN can choose the wrong magnetic order, or give one to a crystal that really has none."], "caution": "Some of these results are doubtful; see the notes after them.", "values": {"mean_surface_energy_J_per_m2": null, "ionisation_energy_eV": null, "electron_affinity_eV": null}, "structure": {"cell": {"a": 7.752, "c": 5.351}, "sites": [["Ba", "2a", 0, 0, 0], ["Fe", "4d", 0, 0.5, 0.25], ["S", "8h", 0.1945, 0.3801, 0]], "relaxed_in": "r²SCAN", "starting_structure": "a calculated one from the Materials Project", "slab": {"atoms": 56, "thickness_A": 19.6, "surface_cell": {"a": 5.35, "b": 12.55, "gamma": 77.7}}}, "ground_state": {"method": "r²SCAN", "program": "dft", "energy_above_hull_meV_per_atom": 9, "magnetic_order": "antiferromagnetic"}, "notes_on_the_results": {"notes": ["As cut, the slab has an electric field inside, from a polar cut or from charge that passes between its sides, and it wasn't relaxed. Another termination of this face needn't have one. Such a field tilts a slab's levels, and makes its energy depend on its thickness. So its figures are unreliable, and none is given as a value.", "The remaining notes are on the crystal's structure and ground state.", "The crystal lies 9 meV per atom above another structure of this formula, one from the Materials Project in space group I422.", "Without a U, the gap in r²SCAN of a compound with moments on an open d shell can be several times too narrow."], "on_the_method": {"known_error": "None applies, since it gives no value."}}, "run_times": {"this_property": ["The learned potential PET-OMat, first guess at the structure, which DFT may not use (7 atoms): 7 s on 4 vCPUs (AMD EPYC).", "The learned potential PET-OMat, screening and relaxations of candidate slabs, 4 runs (at most 96 atoms): from 77 s (1 face) to 4.9 min (14 faces) on 16 vCPUs, summing to 11 min.", "r²SCAN relaxation in a fixed cell, 3 runs (spin-polarised, cell with vacuum): from 30 s (21 atoms, 9 k-points, 6 steps) to 94 s (42 atoms, 6 k-points, 8 steps) on 16 vCPUs (AMD EPYC), summing to 2.8 min.", "r²SCAN single point, 10 runs (spin-polarised): from 14 s (14 atoms, 60 k-points) to 22 min (56 atoms, 55 k-points, cell with vacuum) on 16 vCPUs (AMD EPYC), summing to 42 min.", "r²SCAN single point, 4 runs (spin-polarised): from 16 s (7 atoms, 80 k-points) to 29 s (21 atoms, 6 k-points, cell with vacuum) on 4 vCPUs (AMD EPYC), summing to 81 s.", "r²SCAN single point with band energies (35 atoms, 12 k-points, bands at 22 k-points, spin-polarised, cell with vacuum): 90 s on 16 vCPUs (AMD EPYC).", "r²SCAN single point with band energies (7 atoms, 45 k-points, bands at 1 k-point, spin-polarised): 7 s on 4 vCPUs (AMD EPYC).", "HSE06 single point with band energies (7 atoms, 45 k-points, bands at 5 k-points, spin-polarised): 26 s on 16 vCPUs (AMD EPYC).", "HSE06 single point (21 atoms, 6 k-points, spin-polarised, cell with vacuum): 63 s on 16 vCPUs (AMD EPYC).", "Together these used 16 vCPU-hours.", "These runs were for 4 cuts of its faces together."]}}